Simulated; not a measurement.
{"formula": "C7H14ClN10NdO6", "space_group": "P-1", "property": "point defect", "of": {"defect": "Cl vacancy"}, "method": {"name": "r²SCAN+rVV10 supercell at one k-point, searched from several starting structures in PBEsol, corrected for its size, and set against HSE06's band edges", "program": "VASP 6.6.1, with our DFT code for the band edges and the permittivity, and pydefect 0.10.1 for the correction", "known_error": "Seven anion vacancies' levels were 0.6 eV from measured ones on average; formation energies were 0.5 eV off for Schottky and Frenkel pairs, nearly all in halides, and a like calculation of neutral oxygen vacancies was 0.8 eV off."}, "notes": ["Charges from +3 to −3 were calculated, in a supercell of 78 atoms whose images lie 8.9 Å apart. There, at one mean-value k-point, away from Γ, VASP relaxed 21 defect structures with PBEsol, and then, with r²SCAN+rVV10, the best at each charge that the defect held. A relaxation stops, often at its first step in the second functional, once it is predicted to gain under 4 meV more in the first or 8 meV in the second, and that gain is counted. One that runs out of steps may have up to 50 meV left. The size correction (after Kumagai and Oba) uses a static permittivity of 4.1 to 5.4 by axis.", "Only the nearest neighbours are listed, so longer bonds may be left out.", "The remaining notes are on the crystal's structure and ground state.", "Nd is calculated as trivalent, with its 4f electrons held in the core, so their moment and levels are left out. Its PAW file is pslibrary's, regenerated with an added f projector that was set by agreement with VASP.", "The gap in r²SCAN+rVV10 is usually too narrow, but the 4f levels that are left out, above all Pr's and Tb's, can really lie inside a wide gap, and make the real one narrower still."], "caution": "Some of these results are doubtful; see the notes after them.", "structure": {"cell": {"a": 8.862, "b": 10.005, "c": 9.76, "alpha": 65.53, "beta": 71.71, "gamma": 85.7}, "sites": [["Nd", "2i", 0.1107, 0.0616, 0.1723], ["C", "2i", 0.0838, 0.7952, 0.5473], ["C", "2i", 0.1251, 0.7755, 0.0349], ["C", "2i", 0.1676, 0.6658, 0.6383], ["C", "2i", 0.2425, 0.6685, 0.0993], ["C", "2i", 0.2985, 0.0325, 0.588], ["C", "2i", 0.3255, 0.5613, 0.4443], ["C", "2i", 0.373, 0.5511, 0.9092], ["O", "2i", -0.0128, 0.8549, 0.626], ["O", "2i", 0.0762, 0.7643, 0.9325], ["O", "2i", 0.0851, 0.8703, 0.0907], ["O", "2i", 0.1222, 0.8346, 0.4005], ["O", "2i", 0.1629, 0.0695, 0.69], ["O", "2i", 0.2748, 0.1346, 0.8924], ["N", "2i", 0.1149, 0.4321, 0.6356], ["N", "2i", 0.19, 0.4206, 0.1313], ["N", "2i", 0.1807, 0.3612, 0.551], ["N", "2i", 0.2052, 0.559, 0.5712], ["N", "2i", 0.2401, 0.3437, 0.0503], ["N", "2i", 0.2726, 0.5523, 0.0453], ["N", "2i", 0.3107, 0.4358, 0.4312], ["N", "2i", 0.3542, 0.4189, 0.9115], ["N", "2i", 0.4419, 0.6683, 0.3542], ["N", "2i", 0.4697, 0.6647, 0.7911], ["H", "2i", 0.0942, 0.6103, 0.7609], ["H", "2i", 0.1506, 0.1773, 0.6327], ["H", "2i", 0.1925, 0.6179, 0.2276], ["H", "2i", 0.2238, 0.1088, 0.8299], ["H", "2i", 0.279, 0.7089, 0.6357], ["H", "2i", 0.2736, 0.0405, 0.4823], ["H", "2i", 0.3547, 0.7294, 0.0674], ["H", "2i", 0.3249, 0.9206, 0.6548], ["H", "2i", 0.3723, 0.0816, 0.8862], ["H", "2i", 0.4013, 0.1066, 0.5539], ["H", "2i", 0.4117, 0.7731, 0.3341], ["H", "2i", 0.4435, 0.3618, 0.2907], ["H", "2i", 0.4978, 0.7485, 0.8139], ["H", "2i", 0.4773, 0.3448, 0.7399], ["Cl", "2i", 0.4305, 0.043, 0.177]], "relaxed_in": "r²SCAN+rVV10", "starting_structure": "a measured one from the Crystallography Open Database"}, "values": {"stable_charges": null, "transition_levels": null, "formation_energy_with_fermi_level_at_valence_band_top_eV": null, "formation_energy_with_fermi_level_in_mid_gap_eV": null}, "ground_state": {"method": "r²SCAN+rVV10", "program": "our DFT code", "energy_above_hull_meV_per_atom": 209, "magnetic_order_without_4f_moments": "none"}, "notes_on_the_results": {"notes": ["The band edges are HSE06's, by our DFT code, 5.3 eV apart. Aligned by the mean electrostatic potential, HSE06's valence-band top lies 0.54 eV below r²SCAN+rVV10's, and its conduction-band bottom 0.55 eV above r²SCAN+rVV10's, whose gap is 4.24 eV with the supercell's settings. The 4f electrons of Nd are held in the core, so any band edge, level or trapping that they would bring is left out. Unless it is said below, a deep level stays put while those edges move, so its depth changes by that edge's shift.", "The defect's levels aren't settled, since at a charge of +3 and −3 the whole cell rearranged.", "The study goes on without counting those runs of the defect, so none of the numbers below is settled. That leaves no calculated state at a charge of +3, though one there may be stable. It may lie far lower, so any formation energy below may be far too high, and any charge beyond those that were calculated is a guess. As the Fermi level rises through the gap, the defect's charge goes from +1 to −1, then −2. (+1/−1) lies 3.79 eV above the valence-band top and 1.54 eV below the conduction-band bottom. It takes more than one electron at once (negative U), and there the charge 0 lies 0.20 eV higher. (−1/−2) lies 5.21 eV above the valence-band top and 0.13 eV below the conduction-band bottom.", "At a charge of +1, one H atom nearby moves 1.9 Å away from the site, and then has 1 O at 0.97 Å. At a charge of −1, one H atom nearby moves 1.9 Å, into the empty site, and then has 1 H at 0.76 Å, while one other H atom moves 1.8 Å towards the site. At a charge of −2, with one unpaired electron and 63% of the atoms' spin on two N, one H atom nearby moves 1.9 Å, into the empty site, and then has 1 H at 0.76 Å, while one other H atom moves 1.6 Å towards the site.", "Formation energy, not settled: 1.41 eV with the Fermi level in mid-gap (−1.26 eV at the valence-band top and 0.86 eV at the conduction-band bottom), with a chemical potential, counted from the element at 0 K, of −1.93 eV for Cl, in equilibrium with elemental C, solid C₃H₆N₆ and solid NH₄Cl from the Materials Project. By these energies the crystal can't form from Cl₂, H₂, N₂ and O₂ at 1000 K and 1 bar (−1.20 eV for Cl, −0.71 eV for H, −1.03 eV for N and −1.10 eV for O), so, of the growths that its competing phases allow, the one that needs the least of those gases is taken, whether or not it is the best. Where the energy is below zero, the defect would form until it had moved the Fermi level. The competing phases have Nd only as trivalent, so a real phase with another valence could raise the defect's least cost. These energies put the crystal 204 meV per atom above its competing phases of other formulas, so it is taken as level with them, which narrows the chemical potentials' range or fixes them.", "At a charge of −1 the defect can capture a hole from the valence-band top, which frees 3.59 eV. Its luminescence isn't settled, since its levels aren't, so these numbers are only for information. The atoms then rearrange, by 8.0 amu^½ Å in mass-weighted distance, and give 1.87 eV to phonons, so the emission peaks at 1.72 eV. Of that relaxation, 0.20 eV is the correction for the cell's size, mostly for the ions' polarisation beyond it. The motion and its forces are only those within the cell. An atom moves by 1.5 Å or more, so that distance is too long if a like site lies nearer. By the forces that set off that motion, the phonons' mean energy is 62 meV, and so the Huang–Rhys factor is 30. That makes the band 0.80 eV wide at half its height in the cold, and 0.88 eV at 300 K. The two states' parabolas cross 0.40 eV up, which is the classical barrier to capture without light. Any error in HSE06's gap passes into these energies. This capture is at the level (0/−1), 3.59 eV above the valence-band top and 1.74 eV below the conduction-band bottom. That isn't among the levels above, since the state at a charge of 0 misses being stable by 0.20 eV where it comes nearest. In that state, with one unpaired electron and 50% of the atoms' spin on one N and one Nd, one H atom nearby moves 2.1 Å away from the site, and then has 1 O at 0.97 Å.", "At a charge of +3 and −3 at least one starting structure didn't settle, or rearranged the whole cell, and is left out. That near the conduction-band bottom, and at so high a charge, (−1/−2) may not lie in the gap at all, given the error of the correction for the cell's size.", "These further numbers aren't settled. Another state at a charge of −3 isn't counted, since the whole cell rearranged. If it is counted, then by r²SCAN+rVV10's own states, at +1, 0, −1, −2 and −3, the uncounted state at a charge of −3 misses being stable by 1.06 eV."]}, "run_times": {"this_property": ["Our DFT code, r²SCAN single point, 2 runs (78 atoms): 15 s (18 k-points) and 33 s (60 k-points) on 16 vCPUs (AMD EPYC).", "Our DFT code, r²SCAN single point with band energies, 3 runs (78 atoms): from 20 s (36 k-points, bands at 4 k-points) to 37 s (18 k-points, bands at 53 k-points) on 16 vCPUs (AMD EPYC), summing to 87 s.", "Our DFT code, HSE06 single point with band energies (78 atoms, 8 k-points, bands at 3 k-points): 4.0 min on 32 vCPUs (AMD EPYC).", "Our DFT code, r²SCAN DFPT Γ-point phonons, permittivity and Born charges with their ground state (78 atoms, 18 k-points): 2.8 h on 16 vCPUs (AMD EPYC).", "pydefect, finite-size charge corrections, 28 runs: 2 to 4 s each on 4 vCPUs (Intel Xeon), summing to 79 s.", "Its runs, timed or not, include those on the perfect crystal, and any on an element, but not those behind its hull of competing phases."]}}